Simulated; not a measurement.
{"formula": "CsYZnSe3", "space_group": "Cmcm", "property": "the gap and the moments in a hybrid functional", "method": {"name": "a hybrid functional, starting from the crystal as relaxed in r²SCAN+rVV10", "program": "dft", "settings": {"hybrid": "B3LYP"}, "run_in": "B3LYP", "as_run": ["The DFT code calculated the crystal as relaxed in r²SCAN+rVV10, with no atom moved, in B3LYP, which has 20% exact exchange at every range, with parameters fitted to molecules."], "in_general": "Bands and any moments are made self-consistent in the hybrid from the ground state's magnetic order, with atoms held and without spin–orbit coupling. The less a crystal screens, the more exact exchange it needs. In our tests against 125 nonmagnetic solids' measured gaps, HSE06 was mostly nearer where PBE0 gave under 5 eV, which averaged 0.5 too wide. PBE0 was nearer above. Beyond 6.5 eV both fell short. The DFT code gives the levels and the moments, and our own scripts find the band edges among them."}, "notes": ["The DFT code calculated the crystal as relaxed in r²SCAN+rVV10, with no atom moved, in B3LYP, which has 20% exact exchange at every range, with parameters fitted to molecules."], "values": {"band_gap_by_B3LYP_in_eV": 3.49}, "structure": {"cell": {"a": 4.129, "b": 15.784, "c": 10.908}, "sites": [["Cs", "4c", 0, 0.2589, 0.25], ["Y", "4a", 0, 0, 0], ["Zn", "4c", 0, 0.5409, 0.25], ["Se", "4c", 0, 0.946, 0.25], ["Se", "8f", 0, 0.3807, 0.5587]], "relaxed_in": "r²SCAN+rVV10", "starting_structure": "a measured one from the Crystallography Open Database"}, "notes_on_the_results": {"notes": ["Band gap (B3LYP): 3.49 eV, direct, at Γ. The conduction bands are as low at the zone-boundary point k = (0, 1, 0), to within 0.01 eV. r²SCAN+rVV10's own gap is 2.55 eV, and its least direct gap is 2.60 eV. Here k is in the reciprocal axes of the conventional cell."]}, "run_times": {"this_calculation": ["B3LYP single point with band energies (12 atoms, 48 k-points, bands at 1 k-point): 39 s on 16 vCPUs (AMD EPYC)."]}}